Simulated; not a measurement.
{"formula": "Zr4CS5", "space_group": "C2/m", "property": "optical response and colour of a metal", "method": {"name": "r²SCAN", "program": "dft", "known_error": "In our tests on 21 metals, its reflectance near 633 nm missed the measured one by 4 percentage points in the median, but by 19 to 28 in copper, TiN and AuAl₂, and in an earlier test by 38 in VN."}, "notes": ["The spectrum is that of independent particles, without local fields or spin–orbit coupling. The free electrons' damping isn't calculated, but taken as 0.1 eV. The transitions between bands are smeared by 0.1 eV, and their lifetimes, which would smooth peaks and dips, are left out.", "A reflectance is a flat surface's at normal incidence, and the colour is that of its mirror reflection in daylight. They and ε are means over polarisations. The film is free-standing and has that mean ε, and the sunlight is AM1.5G. The sphere is far smaller than the wavelength, and a value for a range is a mean over photon energy.", "The lowest plasmon is taken as the first energy at which ε₁ rises through zero with an ε₂ under 2, or under 5 if that zero is sharp. The strongest peak of energy loss can lie far higher."], "values": {"unscreened_plasma_energy_of_free_electrons_eV": 3.15, "least_unscreened_plasma_energy_over_polarisations_eV": 2.07, "polarisation_of_plasmon_and_onset": "in the direction in which the crystal conducts best", "lowest_plasmon_eV": 1.2, "interband_onset_eV": null, "width_of_clear_window_above_plasmon_eV": 0.31, "reflectance_percent": {"450 nm": 36, "550 nm": 38, "633 nm": 42, "650 nm": 42}, "permittivity_at_633_nm": {"ε1": 11, "ε2": 14}, "interband_ε2": {"0.5 eV": 4.4, "0.75 eV": 1.0, "1 eV": 0.6, "1.25 eV": 0.89, "1.5 eV": 1.5, "2 eV": 14, "3 eV": 7.9, "5 eV": 7.0}, "colour_CIELAB": {"L*": 69, "a*": 2, "b*": 4, "C*": 5}, "sunlight_absorbed_by_an_opaque_piece_percent": 62, "daylight_through_a_10_nm_film_percent": 36, "width_of_hyperbolic_range_eV": 0.43, "absorption_of_a_small_sphere_in_water_um2_per_um3": {"400 to 700 nm": 15, "700 to 1350 nm": 5.3}, "mean_interband_ε2_from_800_to_2500_nm": 1.3}, "structure": {"cell": {"a": 15.675, "b": 3.555, "c": 7.168, "beta": 102.69}, "sites": [["Zr", "4i", 0.1537, 0, 0.0801], ["Zr", "4i", 0.4995, 0, 0.2289], ["C", "2a", 0, 0, 0], ["S", "2c", 0, 0, 0.5], ["S", "4i", 0.3306, 0, 0.1728], ["S", "4i", 0.3357, 0, 0.6671]], "relaxed_in": "r²SCAN", "starting_structure": "a calculated one from the Alexandria database"}, "ground_state": {"method": "r²SCAN", "program": "dft", "energy_above_hull_meV_per_atom": 44, "magnetic_order": "none"}, "notes_on_the_results": {"notes": ["The free electrons' plasma energy is 3.15 eV (4.1 along b, 2.9 at 16° from a and 2.1 at 29° from c). The plasmon is given for light polarised in the direction in which the crystal conducts best. With the transitions between bands, the lowest plasmon lies at 1.20 eV, where that polarisation's ε₁ rises through zero and ε₂, with the free electrons' part, is 1.1.", "Up to 8 eV, the mean ε₂ of the transitions between bands has local peaks of 14 at 2.0 eV and 9.1 at 5.8 eV. For light polarised in the direction in which the crystal conducts best, the ε₂ of the transitions between bands is already over 1 at 0.3 eV, the lowest energy that is looked at, so no onset is given. But it falls under 1 higher up. Counting only energies below 5 eV, it stays there longest from 0.81 eV, and that stretch ends at 1.51 eV. It stays under 1 from the plasmon up to 1.51 eV, which is a clear window of 0.31 eV.", "At 633 nm, depending on the polarisation, the reflectance runs from 37 to 46%, a contrast of 9 points.", "Between 0.5 and 5 eV, a small sphere of it in water absorbs with its most prominent peak at 1.08 eV, where its cross-section for each volume is 26 μm² per μm³ and ε is −3.5 + 1.5i for the polarisation that absorbs most. The sphere's plasmon needs ε₁ near −3.5 and a small ε₂.", "From 0.72 eV to 1.15 eV the crystal is hyperbolic: ε₁ is negative for one polarisation and positive for another, and in both larger in size than ε₂. The loss matters least at 0.84 eV, where ε is −14 + 3.7i along b and 5.4 + 1.4i at 23° from c. Its lower end is set by the positive ε₁, and just beyond it ε is 2.2 + 2.3i nearly perpendicular to the ab plane. Its upper end is set by the negative ε₁, and just beyond it ε is −1.1 + 1.2i along b."]}, "run_times": {"this_property": ["r²SCAN single point with independent-particle optics (10 atoms, 288 k-points, 119 bands, k·p interpolation between the k-points): 1.8 min on 4 vCPUs (Intel Xeon)."]}}